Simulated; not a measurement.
{"formula": "PrSmCl3", "space_group": "C2/m", "property": "band gap", "method": {"name": "HSE06, without phonons or spin–orbit coupling", "program": "our DFT code", "known_error": "In our tests on six semiconductors with 4f electrons in the core, HSE06's gap was narrower than the measured one, mostly an edge of absorption, by 0.35 eV on average and by up to 0.6."}, "notes": ["HSE06's band edges were sought on its k-mesh, at points where the ground state's bands lie at or near their edges, and where its own levels pointed to a narrower gap. So a place that symmetry doesn't fix is usually taken from those bands, and is only rough.", "Real 4f levels can lie within the gap, and absorb light below it.", "Coordinates of k are in the reciprocal axes of the conventional cell.", "The remaining notes are on the crystal's structure and ground state.", "Pr and Sm are calculated as trivalent, with their 4f electrons held in the core, so those moments and levels are left out. Their PAW files are pslibrary's, regenerated with an added f projector that was set by agreement with VASP.", "Sm's empty 4f level may really lie below the conduction band, and narrow the gap. Sm is really divalent in salts such as its diiodide, but is held trivalent here. This crystal's salt-forming anions can't take three electrons from each Sm, so it may really hold Sm²⁺, with another gap, volume and energy, or lie above a mixture that does."], "structure": {"cell": {"a": 15.293, "b": 3.977, "c": 10.394, "beta": 116.97}, "sites": [["Pr", "4i", 0.1395, 0, 0.2962], ["Sm", "4i", 0.4078, 0, 0.0535], ["Cl", "4i", 0.0544, 0, 0.7386], ["Cl", "4i", 0.2301, 0, 0.1141], ["Cl", "4i", 0.3469, 0, 0.4868]], "relaxed_in": "r²SCAN+rVV10", "starting_structure": "a calculated one from the Alexandria database"}, "values": {"band_gap_eV": 1.08, "gap_type": "indirect", "valence_top_at": "near k = (0, 0.37, 0.5)", "conduction_bottom_at": "zone-boundary point k = (1, 0, −0.5)", "least_direct_gap_eV": 1.12, "least_direct_gap_at": "zone-boundary point k = (1, 0, −0.5)"}, "ground_state": {"method": "r²SCAN+rVV10", "program": "our DFT code", "energy_above_hull_meV_per_atom": 1, "band_gap_eV": 0.64, "magnetic_order_without_4f_moments": "none"}, "run_times": {"this_property": ["Our DFT code, HSE06 single point with band energies (10 atoms, 81 k-points, bands at 10 k-points): 6.2 min on 16 vCPUs (Intel Xeon)."]}}